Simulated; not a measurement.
{"conductor": "Ti (hcp)", "space_group": "P6_3/mmc (194)", "shape": "a free-standing (0001) film", "atoms_in_the_bare_cut's_repeat": "Ti5", "nominal_thickness_nm_at_r²SCAN's_lattice": 1.16, "series": ["The (0001) films of Ti (hcp)", "Conductors' bare films of about 1.15 nm in thickness"], "about": "The ballistic conductance counts the channels that are open along the current, with the atoms at rest. It's the most that this perfect periodic structure could pass, with ideal contacts, and isn't a resistivity: a real line conducts far less once it's longer than a mean free path, and roughness can scatter its surface's states most.", "method": "Plane-wave PAW DFT in VASP, in r²SCAN, PBEsol and RPBE, at 450 eV, with the datasets Ti_pv, about 15 Å of vacuum and no dipole correction. The structure is r²SCAN's, and in PBEsol and RPBE it's scaled evenly to that method's own bulk volume, without being relaxed again. The self-consistent run, which gives the work function, has a Gaussian smearing of 0.06 eV, and k-points that span 60 Å or more. In its fixed potential we took the bands and their slopes at 882 k-points in r²SCAN, on a mesh that is 3 times as fine near the Fermi level. Our own script then continued each level linearly across its cell of that mesh, found the chemical potential at 300 K, and averaged the number of open channels over the electrons' energies. The bulk's values are calculated likewise, along the same direction. The nominal thickness is that of a layer that holds the conductor's atoms at the bulk's mean volume for an atom. The excess energy is at 0 K, over as much of the bulk crystal as its atoms make. 1 fΩ m² is 10⁻¹⁵ Ω m², and one quantum is 77.5 µS.", "structure_found_by": "It's a flat cut through the crystal. It keeps r²SCAN's bulk lattice along its plane, in the shortest repeat. PBEsol relaxed all its atoms, both as cut and from a shaken start with no symmetry. The shaken one ended no lower, to within 4 meV, so r²SCAN then relaxed the other. Longer repeats and other packings weren't searched, so it needn't be the lowest form, and a real film might reconstruct or break up. r²SCAN's relaxation has 0.1 eV of smearing, and k-points that span 40 Å or more. With those it also tried a start with parallel moments and one with mixed signs. The cell is 0.196 eV lower with moments, so it was relaxed again with them, and the other methods start from those. Each method's final run also started from larger moments, whose state is taken, with no further relaxation, if it's over 3 meV lower. Another magnetic order may be lower still.", "tests": "Our sums gave free electrons' exact conductance within 1% in one, two and three dimensions, but they can miscount at a node or a small gap, usually upwards, unless the mesh there is very fine. Several metals' bulk conductances are within about 1% of those that a second code, our DFT code, gave by another method, and CoSi's and CuAl2's within 3%. A finer mesh moved most tested bulks' by at most about 1%. In seven films, of Cu, Ru, Mo, NiAl, MoP, CoSi and NbAs, a cutoff of 600 eV, 5 Å more vacuum, denser k-points or a finer mesh for the bands moved r²SCAN's conductance by at most 1.1%, its excess energy by 0.4% and its work function by 0.03 eV (0.7%). ", "lab_check": "The conductance hasn't been checked against measurements. The work functions missed our check, on 24 clean faces of ten elements, in films of 1.5 nm or more, against Derry, Kern and Worth's recommended values (as arXiv:1902.07811 quotes them). On average r²SCAN's were 0.28 eV (5.9%) off, PBEsol's 0.20 eV (4.2%) and RPBE's 0.41 eV (8.7%), mostly too low, where our mark was 5%. Their changes between faces were 38 to 43% off, against a mark of 35%, though about 89% had the right sign.", "doubts": ["Some of these results are doubtful; see the notes after them."], "results": {"r²SCAN": {"ballistic_conductance_along": {"[11-20]": {"in_quanta_of_2e2_over_h_per_nm_of_width": 7.61, "per_area_of_the_cross_section_per_fOhm_m2": 0.509, "the_bulk's_per_fOhm_m2": 0.612, "over_the_bulk's": 0.831, "quanta_with_the_chemical_potential_shifted_by_eV": {"-0.2": 7.17, "-0.1": 7.27, "+0.1": 8.69, "+0.2": 11.6}, "percent_in_the_up_spin": 50, "conductivity_over_the_bulk's_if_all_states_had_one_lifetime": 0.739}, "[1-100]": {"in_quanta_of_2e2_over_h_per_nm_of_width": 7.44, "per_area_of_the_cross_section_per_fOhm_m2": 0.497, "the_bulk's_per_fOhm_m2": 0.595, "over_the_bulk's": 0.836, "quanta_with_the_chemical_potential_shifted_by_eV": {"-0.2": 7.08, "-0.1": 7.2, "+0.1": 8.4, "+0.2": 11.3}, "percent_in_the_up_spin": 50, "conductivity_over_the_bulk's_if_all_states_had_one_lifetime": 0.739}}, "density_of_states_at_the_chemical_potential_per_eV_and_atom_of_the_conductor": 0.692, "the_bulk's_density_of_states": 0.801, "work_function_eV": 4.02, "excess_energy_eV_per_atom": 0.369, "excess_energy_per_nominal_surface_J_m2": 1.98, "moments_in_the_atoms'_spheres_muB": {"least": -0.88, "most": 0.88, "sum": 0.0}}, "PBEsol": {"lengths_scaled_by": 0.9885, "ballistic_conductance_along": {"[11-20]": {"in_quanta_of_2e2_over_h_per_nm_of_width": 14.3, "per_area_of_the_cross_section_per_fOhm_m2": 0.966, "the_bulk's_per_fOhm_m2": 0.653, "over_the_bulk's": 1.48, "quanta_with_the_chemical_potential_shifted_by_eV": {"-0.2": 14.9, "-0.1": 14.5, "+0.1": 15.8, "+0.2": 15.5}, "conductivity_over_the_bulk's_if_all_states_had_one_lifetime": 1.33}, "[1-100]": {"in_quanta_of_2e2_over_h_per_nm_of_width": 13.8, "per_area_of_the_cross_section_per_fOhm_m2": 0.932, "the_bulk's_per_fOhm_m2": 0.63, "over_the_bulk's": 1.48, "quanta_with_the_chemical_potential_shifted_by_eV": {"-0.2": 14.7, "-0.1": 14.0, "+0.1": 15.6, "+0.2": 15.6}, "conductivity_over_the_bulk's_if_all_states_had_one_lifetime": 1.33}}, "density_of_states_at_the_chemical_potential_per_eV_and_atom_of_the_conductor": 1.34, "the_bulk's_density_of_states": 0.924, "work_function_eV": 4.58, "excess_energy_eV_per_atom": 0.393, "excess_energy_per_nominal_surface_J_m2": 2.16, "moments_in_the_atoms'_spheres_muB": "none"}, "RPBE": {"lengths_scaled_by": 1.0106, "ballistic_conductance_along": {"[11-20]": {"in_quanta_of_2e2_over_h_per_nm_of_width": 8.64, "per_area_of_the_cross_section_per_fOhm_m2": 0.571, "the_bulk's_per_fOhm_m2": 0.62, "over_the_bulk's": 0.921, "quanta_with_the_chemical_potential_shifted_by_eV": {"-0.2": 10.0, "-0.1": 8.69, "+0.1": 10.6, "+0.2": 14.5}, "percent_in_the_up_spin": 50, "conductivity_over_the_bulk's_if_all_states_had_one_lifetime": 0.748}, "[1-100]": {"in_quanta_of_2e2_over_h_per_nm_of_width": 8.42, "per_area_of_the_cross_section_per_fOhm_m2": 0.557, "the_bulk's_per_fOhm_m2": 0.601, "over_the_bulk's": 0.926, "quanta_with_the_chemical_potential_shifted_by_eV": {"-0.2": 9.78, "-0.1": 8.49, "+0.1": 10.5, "+0.2": 14.0}, "percent_in_the_up_spin": 50, "conductivity_over_the_bulk's_if_all_states_had_one_lifetime": 0.748}}, "density_of_states_at_the_chemical_potential_per_eV_and_atom_of_the_conductor": 1.06, "the_bulk's_density_of_states": 0.956, "work_function_eV": 4.0, "excess_energy_eV_per_atom": 0.34, "excess_energy_per_nominal_surface_J_m2": 1.79, "moments_in_the_atoms'_spheres_muB": {"least": -0.71, "most": 0.71, "sum": 0.0}}}, "agreement_on_the_conductance_per_area": {"[11-20]": {"range_across_methods_as_percent_of_their_mean": 67, "it_is": "above the bulk's in some methods, and below it in others"}, "[1-100]": {"range_across_methods_as_percent_of_their_mean": 66, "it_is": "above the bulk's in some methods, and below it in others"}}, "inside_the_film": {"about": "In r²SCAN. The shares of the conductance along [11-20] weigh each state by its projections on the atoms' spheres, which favour d orbitals.", "layers": 5, "spacings_of_the_top_layers_in_the_bulk_and_here_A": [[2.319, 2.197], [2.319, 2.378], [2.319, 2.378]], "percent_of_the_conductance_by_layer_from_the_top": [["Ti", 21.0], ["Ti", 17.6], ["Ti", 22.8], ["Ti", 17.6], ["Ti", 21.0]]}, "structure_in_r²SCAN": {"repeat_A": [[2.9357, 0.0, 0.0], [1.4679, 2.5424, 0.0]], "currents'_directions": {"[11-20]": [1.0, 0.0, 0.0], "[1-100]": [0.0, -1.0, 0.0]}, "atoms_A": [["Ti", 1.468, 0.847, 7.575], ["Ti", 2.936, 1.695, 9.772], ["Ti", 1.468, 0.847, 12.15], ["Ti", 2.936, 1.695, 14.528], ["Ti", 1.468, 0.847, 16.725]], "their_moments_muB": [-0.88, 0.24, 0.0, -0.24, 0.88]}, "notes_on_the_results": {"doubts": ["It has moments in r²SCAN, unlike the bulk in these runs. r²SCAN tends to overestimate a metal's moments, so they may be too large or spurious.", "The methods differ by over half on the largest moment, which is part of their spread."]}, "run_times": ["r²SCAN relaxation of a bulk crystal, in VASP, 2 runs (2 atoms): 20 to 37 s each on 16 vCPUs (Intel Xeon).", "r²SCAN bands of a bulk crystal, in VASP (2 atoms): 178 s on 16 vCPUs (AMD EPYC).", "PBEsol relaxation of a bulk crystal, in VASP, 2 runs (2 atoms): 11 to 24 s each on 16 vCPUs (AMD EPYC, Intel Xeon).", "PBEsol bands of a bulk crystal, in VASP (2 atoms): 70 s on 16 vCPUs (AMD EPYC).", "RPBE relaxation of a bulk crystal, in VASP, 2 runs (2 atoms): 8 to 22 s each on 16 vCPUs (AMD EPYC, Intel Xeon).", "RPBE bands of a bulk crystal, in VASP (2 atoms): 111 s on 16 vCPUs (Intel Xeon).", "PBEsol relaxation of a film, in VASP, 2 runs (5 atoms): 63 to 177 s each on 16 vCPUs (AMD EPYC, Intel Xeon).", "r²SCAN relaxation of a film, in VASP, 2 runs (5 atoms): 230 to 387 s each on 16 vCPUs (AMD EPYC).", "r²SCAN single point of a film, in VASP, 3 runs (5 atoms): 171 to 337 s each on 16 vCPUs (AMD EPYC, Intel Xeon).", "r²SCAN bands of a film, in VASP (5 atoms): 2,666 s on 16 vCPUs (AMD EPYC).", "r²SCAN single point of a bulk crystal, in VASP (2 atoms): 41 s on 16 vCPUs (AMD EPYC).", "PBEsol bands of a film, in VASP (5 atoms): 1,139 s on 16 vCPUs (AMD EPYC).", "PBEsol single point of a film, in VASP (5 atoms): 253 s on 16 vCPUs (AMD EPYC).", "PBEsol single point of a bulk crystal, in VASP (2 atoms): 23 s on 16 vCPUs (AMD EPYC).", "RPBE bands of a film, in VASP (5 atoms): 1,580 s on 16 vCPUs (AMD EPYC).", "RPBE single point of a film, in VASP (5 atoms): 141 s on 16 vCPUs (AMD EPYC).", "RPBE single point of a bulk crystal, in VASP (2 atoms): 43 s on 16 vCPUs (Intel Xeon)."]}